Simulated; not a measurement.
{"material": "KCu4S3", "space_group": "P4/mmm (123)", "method": "Plane-wave PAW DFT in our DFT code, on a perfect, fully ordered crystal, which may really be disordered, or stable only at another pressure or temperature. The main method, r²SCAN, relaxed it at 0 K within its space group, and searched its primitive cell for a lower electronic or magnetic state. Its Fermi surface is in r²SCAN, PBEsol, LAK (the meta-GGA of Lebeda, Aschebrock and Kümmel) and HSE06, all from that structure and any moments, with no further search. Spin–orbit coupling is left out unless it's named. The interpolated bands were cut into sheets at a row of energies, for a thermal mean at 295 K, and Chambers's formula was summed over the electrons' semiclassical orbits on them, without magnetic breakdown. Except in any section on phonons, the scattering isn't calculated. Every state is assumed to have either the same mean free path λ or the same relaxation time, whose size then cancels from the weak-field Hall coefficient.", "definitions": "The Hall tensor R is that of E = (R B) × J, and is negative for electrons. Its mean is a third of its trace. The Hall density is 1/|eR|, from that mean, and counts the carriers only for a single round pocket. ρλ is the resistivity times an equal path, and its mean is that of the mean conductivity. The Hall mobility is the size of the mean R over the mean resistivity, so in an anisotropic metal it mixes directions. It's left out where the anisotropy is extreme, or puts it above the mobility for every choice of axes. The ballistic conductance is per area of the named plane. x lies along a, y in the plane of a and b, and z at right angles to both.", "tests": "Our tests, as shares of a Hall tensor's largest component (or of 0.5e-10 m³/C, if that is more), for assumed scattering: in the main method, finer meshes and sheets moved about 4,000 metals' tensors at 0 K by a median 0.3%, about one in 100 by over 10%, and the worst by 56%. Our own sum over the triangles stands in for the orbits where the usual sheets failed, where ρλ differs over tenfold between directions, or where the tensors at 0 and 295 K lie very far apart. In PBEsol, VASP with BoltzTraP2 repeated 131 cells of up to 8 atoms within a median 2.5% for equal paths and 5% for equal times, though a tenth were over about 20% off, and the worst 73%. The finer settings moved the mean transverse magnetoresistance at 100 T nm by a median 0.3% of itself and up to 20%, where it's over 0.001%. HSE06's k-mesh is twice as coarse as the others', and neither it nor the phonons' meshes were tested.", "lab_check": "Our Hall coefficients missed their lab check, which was fixed beforehand for equal paths. In 15 nonmagnetic compounds at room temperature, two of them silicides and none an aluminide, the main method's differed from the measured ones by a median 59%, with one sign wrong, and 5 of 14 elements' signs were wrong too. For equal times the compounds' differed by 57%, with no sign wrong. With the phonons' own scattering they differed by 39%, with no sign wrong, in the 14 that gave a value. Most of the measurements are of films or were read off figures, and three doubtful ones were left out. Other studies of three of our worst misses, which we looked for only afterwards, differ from those used by up to tenfold and lie nearer to ours, so these figures may overstate our errors up to twofold.", "series": ["Crystals in P4/mmm with 4 Cu, 1+2 S and 1 X in the primitive cell: Hall coefficients"], "doubts": ["Some of these results are doubtful; see the notes after them."], "with_the_phonons'_scattering": "Its phonons weren't calculated, so its stability is unchecked too.", "Hall_coefficient_at_295_K_for_assumed_scattering_1e-10_m3_C": {"r²SCAN": {"equal_mean_free_paths": {"field along a": 11.8, "field along c": 6.57, "mean": 10.1}, "equal_relaxation_times": {"field along a": 9.98, "field along c": 3.04, "mean": 7.67}}, "PBEsol": {"equal_mean_free_paths": {"field along a": 12.5, "field along c": 6.17, "mean": 10.4}, "equal_relaxation_times": {"field along a": 10.5, "field along c": 2.32, "mean": 7.74}}, "LAK": {"equal_mean_free_paths": {"field along a": 11.4, "field along c": 6.8, "mean": 9.87}, "equal_relaxation_times": {"field along a": 9.75, "field along c": 3.75, "mean": 7.75}}, "HSE06": {"equal_mean_free_paths": {"field along a": 10.7, "field along c": 7.18, "mean": 9.53}, "equal_relaxation_times": {"field along a": 9.66, "field along c": 4.55, "mean": 7.96}}}, "its_mean_for_equal_paths": {"sign": "All 4 methods with a value have it positive, though they share that assumption.", "range_across_methods_1e-10_m3_C": 0.87, "as_percent_of_their_mean_size": 8.7}, "from_that_mean": {"r²SCAN": {"sign": "as of holes", "Hall_density_1e22_per_cm3": 0.621, "Hall_density_per_atom": 0.107, "Hall_mobility_for_each_nm_of_path_cm2_V_s": 3.41}, "PBEsol": {"sign": "as of holes", "Hall_density_1e22_per_cm3": 0.602, "Hall_density_per_atom": 0.104, "Hall_mobility_for_each_nm_of_path_cm2_V_s": 3.51}, "LAK": {"sign": "as of holes", "Hall_density_1e22_per_cm3": 0.632, "Hall_density_per_atom": 0.109, "Hall_mobility_for_each_nm_of_path_cm2_V_s": 3.34}, "HSE06": {"sign": "as of holes", "Hall_density_1e22_per_cm3": 0.655, "Hall_density_per_atom": 0.113, "Hall_mobility_for_each_nm_of_path_cm2_V_s": 3.15}}, "by_band_in_r²SCAN_for_equal_paths": {"about": "The bands near the Fermi level, upwards in energy, but for those with next to no part. Two that a screw axis sticks together on a face of the zone count as one.", "bands": [{"percent_of_the_conductivity": 14.4, "part_of_the_mean_Hall_coefficient_1e-10_m3_C": 6.01}, {"percent_of_the_conductivity": 32.7, "part_of_the_mean_Hall_coefficient_1e-10_m3_C": 2.32}, {"percent_of_the_conductivity": 52.8, "part_of_the_mean_Hall_coefficient_1e-10_m3_C": 1.73}]}, "magnetoresistance": {"about": "The rise of the resistivity in a field, in % and to no finer than 0.001, for equal paths. It depends only on the field times the path. A mean is over fields and currents along x, y and z. These values have no lab check.", "transverse_mean": {"r²SCAN": {"100 T nm": 0.74, "1000 T nm": 28.0}, "PBEsol": {"100 T nm": 0.81, "1000 T nm": 33.0}, "LAK": {"100 T nm": 0.71, "1000 T nm": 27.0}, "HSE06": {"100 T nm": 0.55, "1000 T nm": 22.0}}, "longitudinal_mean": {"r²SCAN": {"100 T nm": 0.2, "1000 T nm": 3.1}, "PBEsol": {"100 T nm": 0.25, "1000 T nm": 4.3}, "LAK": {"100 T nm": 0.18, "1000 T nm": 2.6}, "HSE06": {"100 T nm": 0.12, "1000 T nm": 1.6}}, "in_r²SCAN_at_100_T_nm": {"field along x": {"current along x": 0.063, "current along y": 0.19, "current along z": 1.2}, "field along y": {"current along x": 0.19, "current along y": 0.063, "current along z": 1.2}, "field along z": {"current along x": 0.81, "current along y": 0.81, "current along z": 0.48}}}, "Fermi_surface": {"r²SCAN": {"rho_lambda_1e-16_ohm_m2": {"along a": 21.6, "along c": 108.0, "mean": 29.5}, "mean_speed_1e5_m_s": 2.89, "ballistic_conductance_1e15_S_m2": {"(001)": 0.102, "(100)": 0.313, "(110)": 0.29, "(101)": 0.298, "(111)": 0.283}}, "PBEsol": {"rho_lambda_1e-16_ohm_m2": {"along a": 21.5, "along c": 115.0, "mean": 29.5}, "mean_speed_1e5_m_s": 2.9, "ballistic_conductance_1e15_S_m2": {"(001)": 0.101, "(100)": 0.315, "(110)": 0.292, "(101)": 0.299, "(111)": 0.284}}, "LAK": {"rho_lambda_1e-16_ohm_m2": {"along a": 21.8, "along c": 104.0, "mean": 29.6}, "mean_speed_1e5_m_s": 2.77, "ballistic_conductance_1e15_S_m2": {"(001)": 0.104, "(100)": 0.312, "(110)": 0.287, "(101)": 0.297, "(111)": 0.28}}, "HSE06": {"rho_lambda_1e-16_ohm_m2": {"along a": 22.2, "along c": 110.0, "mean": 30.2}, "mean_speed_1e5_m_s": 3.94, "ballistic_conductance_1e15_S_m2": {"(001)": 0.0952, "(100)": 0.304, "(110)": 0.284, "(101)": 0.29, "(111)": 0.277}}}, "at_0_K": {"Hall_coefficient_1e-10_m3_C": {"r²SCAN": {"equal_mean_free_paths": {"field along a": 12.4, "field along c": 7.5, "mean": 10.8}, "equal_relaxation_times": {"field along a": 10.1, "field along c": 3.05, "mean": 7.76}}}, "largest_change_of_a_component_with_finer_meshes_and_sheets_in_r²SCAN": {"equal_mean_free_paths": {"1e-10_m3_C": 0.085, "percent_of_the_largest_component": 0.7}, "equal_relaxation_times": {"1e-10_m3_C": 0.038, "percent_of_the_largest_component": 0.4}}}, "copper_calculated_likewise": {"Hall_coefficient_at_295_K_1e-10_m3_C": {"with_the_phonons'_scattering": {"r²SCAN": -0.399, "PBEsol": -0.389, "RPBE": -0.477}, "equal_mean_free_paths": {"r²SCAN": -0.357, "PBEsol": -0.358, "LAK": -0.35, "HSE06": -0.375}, "equal_relaxation_times": {"r²SCAN": -0.452, "PBEsol": -0.453, "LAK": -0.444, "HSE06": -0.472}}, "transverse_magnetoresistance_at_100_T_nm_percent": {"r²SCAN": 0.027, "PBEsol": 0.027, "LAK": 0.027, "HSE06": 0.028}}, "structure_in_r²SCAN": {"conventional_cell": {"lengths_A": [3.8539, 3.8539, 9.3073], "angles_deg": [90.0, 90.0, 90.0]}, "primitive_vectors_A": [[3.8539, 0.0, 0.0], [0.0, 3.8539, 0.0], [0.0, 0.0, 9.3073]], "fractional_sites": [["K", 0.0, 0.0, 0.0], ["Cu", 0.0, 0.5, 0.3403], ["Cu", 0.5, 0.0, 0.3403], ["Cu", 0.0, 0.5, 0.6597], ["Cu", 0.5, 0.0, 0.6597], ["S", 0.0, 0.0, 0.5], ["S", 0.5, 0.5, 0.2065], ["S", 0.5, 0.5, 0.7935]]}, "notes_on_the_results": {"doubts": ["In HSE06 the program warned of a possible lower state, with a gap or unpaired spins, though true metals can get that warning too. None was searched for.", "In r²SCAN its ρλ differs 5-fold between directions, so a polycrystal's Hall coefficient can lie far from this mean."]}, "run_times": ["r²SCAN relaxation of the crystal, with a search for lower electronic states, in our DFT code (8 atoms): 147 s on 32 vCPUs (AMD EPYC).", "r²SCAN Fermi sheets at 295 K, with their orbits in a magnetic field, in our DFT code (8 atoms): 78 s on 16 vCPUs (AMD EPYC).", "r²SCAN Fermi sheets at 0 K, with their orbits in a magnetic field, in our DFT code, 2 runs (8 atoms): 12 to 49 s each on 16 vCPUs (AMD EPYC, Intel Xeon).", "PBEsol Fermi sheets at 295 K, with their orbits in a magnetic field, in our DFT code (8 atoms): 50 s on 16 vCPUs (Intel Xeon).", "LAK Fermi sheets at 295 K, with their orbits in a magnetic field, in our DFT code (8 atoms): 36 s on 16 vCPUs (Intel Xeon).", "HSE06 Fermi sheets at 295 K, with their orbits in a magnetic field, in our DFT code (8 atoms): 66 s on 16 vCPUs (Intel Xeon)."]}